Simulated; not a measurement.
{"formula": "Na2Mn(CO3)2", "space_group": "R-3", "property": "Bader charges", "method": {"name": "r²SCAN+U (U = 1.7 eV on Mn), with Bader's analysis of the density", "program": "our DFT code", "known_error": "In our tests on over 100 crystals, our DFT code's and VASP's mean charges of an element differed by 0.01 e in the median, and by about 0.3 e at most, in perchlorates, where our DFT code's match a calculation with all the electrons."}, "notes": ["A Bader charge is not an oxidation state: in a salt it's usually smaller, and in an alloy it also counts how the atoms share the space.", "Our own script averages the atoms' charges, and gives any maximum of the density on a bond between two like atoms of a non-metal or metalloid to those atoms.", "The remaining notes are on the crystal's structure and ground state.", "In our tests on oxides of divalent Mn or Ni, the gap in r²SCAN with a U was mostly too narrow, by up to 1.8 eV.", "r²SCAN+U can choose the wrong magnetic order, or give one to a crystal that really has none."], "values": {"mean_charges_e": {"Na": 0.89, "Mn": 1.62, "C": 2.36, "O": -1.35}, "mean_basin_volumes_Å3": {"Na": 8.3, "Mn": 10.0, "C": 3.1, "O": 14.6}}, "structure": {"cell": {"a": 4.985, "c": 16.76}, "sites": [["Na", "6c", 0, 0, 0.1939], ["Mn", "3a", 0, 0, 0], ["C", "6c", 0, 0, 0.4128], ["O", "18f", 0.0503, 0.4434, 0.2527]], "relaxed_in": "r²SCAN+U (U = 1.7 eV on Mn)", "starting_structure": "a calculated one, made by putting other elements into a structure from the Materials Project or the Crystallography Open Database and relaxing it with the learned potential PET-OMat"}, "ground_state": {"method": "r²SCAN+U", "program": "our DFT code", "energy_above_hull_meV_per_atom": 0, "magnetic_order": "antiferromagnetic"}, "run_times": {"this_property": ["Our DFT code, r²SCAN+U single point with Bader charges (22 atoms, 160 k-points, spin-polarised): 67 s on 16 vCPUs (Intel Xeon)."]}}